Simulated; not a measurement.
{"material": "amorphous La₀.₆Al₀.₄O₁.₅ on GaN", "family": "amorphous insulators on GaN and silicon carbide", "design": {"channel": "GaN", "host": "La", "guest": "Al", "share": 0.4, "nitrogen": 0}, "what": "one cell of amorphous La₀.₆Al₀.₄O₁.₅", "formula": "Al16La24O60", "method": "Quenched from the melt with the learned potential PET-MAD, which also gave the vibrations, and relaxed with its cell in r²SCAN (our DFT code). The gap with vibrations is from one snapshot, so its difference from the gap at rest is noisy. A gap is at Γ. It passes over one filled level for every 20 anions, and up to as many empty ones that are spread over fewer than ten atoms. The optical permittivity is from r²SCAN in VASP.", "check_against_measurements": {"summary": "Barriers for holes were compared with 18 photoemission values from three groups, mostly of simple oxides on GaN. A change of insulator within one group's values was 0.63 eV off, against 1.03 eV for predicting no change, but among the metal oxides alone it was hardly better than predicting no change. Barriers for electrons failed the same check (1.6 eV off, no better than no change), and oxynitrides, the interface's own dipole and the other properties are unchecked.", "properties": {"barrier for holes": {"bar": "missed, with an error in a change of 0.63 eV, where 0.5 was allowed and predicting no change gives 1.03", "least_change_taken_as_resolved": "0.65 eV"}}, "failed": {"barrier for electrons": "an error in a change of 1.63 eV, against a bar of 0.50 and 1.60 for predicting no change"}}, "known_limit": "Against 12 measured cases on GaN and SiC, ten of this method's conduction edges were within about 0.8 eV, as often high as low. MgO's was about 3 eV too low, and that of an oxide of Al and Ti 1.5 eV too high. So a change in the barrier for electrons between insulators was no better than predicting none.", "caveats": ["By our own rule, a cell is partly crystallised if its cations' strongest Bragg peak is over half a perfect crystal's. Glassy ones have 0.15 to 0.4 of it, and some lie between.", "The hybrid's gaps of these glasses can miss those of real films by about 2 eV either way. Silica's is 9.9 eV against a measured 8.9 (Afanas'ev and Stesmans, 2000), and MgO's barriers on GaN are 2.3 eV for holes and 0.1 for electrons, against a measured 1.2 and 2.8 (Supardan and colleagues, 2019)."], "quench_ps": 13.8, "partly_crystallised": false, "density_g_cm3": 5.002, "optical_permittivity_zz": 3.471, "gap_ev": {"r2scan": 3.957, "hse06": 4.967, "dielectric_dependent_pbe0": 6.034, "dielectric_dependent_pbe0_with_vibrations": 5.939}, "cations": {"Al": {"anions_around": 4.125, "median_bond_angstrom": 1.767}, "La": {"anions_around": 6.833, "median_bond_angstrom": 2.504}}, "largest_force_left_ev_angstrom": 0.023, "structure_from_learned_potential": {"lattice_angstrom": [[11.561, 0.0, 0.0], [0.0, 11.561, 0.0], [0.0, 0.0, 11.561]], "sites_fractional": [["La", 0.1235, 0.2363, 0.2213], ["La", 0.286, 0.3404, 0.799], ["O", 0.2499, 0.4538, 0.5763], ["Al", 0.6364, 0.1218, 0.7019], ["Al", 0.7748, 0.4994, 0.928], ["O", 0.0637, 0.0787, 0.3553], ["La", 0.5905, 0.8428, 0.7355], ["Al", 0.2039, 0.9916, 0.1192], ["O", 0.1756, 0.4678, 0.9375], ["O", 0.5562, 0.3881, 0.3096], ["La", 0.3326, 0.7495, 0.1835], ["O", 0.0064, 0.4138, 0.6055], ["La", 0.3853, 0.6314, 0.6096], ["Al", 0.8912, 0.3656, 0.1296], ["O", 0.4626, 0.9219, 0.2454], ["O", 0.2893, 0.9948, 0.4104], ["O", 0.1643, 0.8922, 0.2287], ["La", 0.4479, 0.2881, 0.146], ["O", 0.094, 0.2505, 0.7586], ["O", 0.7449, 0.2028, 0.3587], ["Al", 0.1165, 0.5168, 0.6119], ["La", 0.4273, 0.047, 0.9272], ["La", 0.9326, 0.6972, 0.7835], ["O", 0.3713, 0.6367, 0.3537], ["O", 0.2958, 0.1018, 0.1791], ["O", 0.5194, 0.515, 0.52], ["O", 0.9119, 0.7454, 0.5865], ["O", 0.8676, 0.8198, 0.1684], ["La", 0.9116, 0.4674, 0.4267], ["O", 0.0825, 0.8509, 0.4562], ["La", 0.9362, 0.9692, 0.5711], ["O", 0.8318, 0.5106, 0.785], ["Al", 0.8219, 0.7923, 0.3152], ["O", 0.9139, 0.2172, 0.1523], ["Al", 0.3782, 0.0394, 0.2947], ["La", 0.6473, 0.4724, 0.6732], ["La", 0.6712, 0.8113, 0.0839], ["La", 0.9804, 0.6614, 0.1128], ["O", 0.796, 0.6341, 0.9979], ["Al", 0.1501, 0.9522, 0.3696], ["O", 0.1111, 0.6107, 0.7295], ["O", 0.7409, 0.0047, 0.6974], ["La", 0.7404, 0.1635, 0.0095], ["La", 0.9212, 0.0213, 0.2079], ["Al", 0.7632, 0.2277, 0.5073], ["La", 0.6336, 0.0101, 0.3407], ["O", 0.6487, 0.2689, 0.1431], ["O", 0.1784, 0.6034, 0.1715], ["O", 0.6299, 0.1691, 0.5579], ["O", 0.5418, 0.1963, 0.9663], ["O", 0.5593, 0.6426, 0.7392], ["O", 0.9461, 0.905, 0.7795], ["O", 0.4809, 0.1434, 0.3347], ["O", 0.3152, 0.1971, 0.612], ["O", 0.0578, 0.6792, 0.9378], ["O", 0.805, 0.4216, 0.2471], ["O", 0.8375, 0.3743, 0.9878], ["La", 0.907, 0.3063, 0.7552], ["Al", 0.552, 0.321, 0.8709], ["O", 0.0234, 0.4398, 0.1318], ["O", 0.4891, 0.3498, 0.7305], ["La", 0.4724, 0.5862, 0.927], ["O", 0.278, 0.158, 0.8951], ["O", 0.4474, 0.8258, 0.6047], ["O", 0.0564, 0.3554, 0.37], ["O", 0.6815, 0.2371, 0.7951], ["La", 0.5607, 0.591, 0.3274], ["La", 0.322, 0.9924, 0.6193], ["O", 0.5103, 0.0417, 0.7399], ["O", 0.9183, 0.6803, 0.3513], ["O", 0.8903, 0.1791, 0.5749], ["O", 0.8347, 0.9284, 0.383], ["O", 0.0902, 0.5967, 0.4818], ["O", 0.2947, 0.9113, 0.0325], ["O", 0.4735, 0.8261, 0.902], ["O", 0.5115, 0.6629, 0.1277], ["O", 0.6763, 0.7629, 0.2983], ["O", 0.0806, 0.057, 0.0689], ["Al", 0.0074, 0.7228, 0.4716], ["La", 0.1034, 0.063, 0.8433], ["O", 0.2841, 0.2959, 0.3817], ["O", 0.3249, 0.5638, 0.7883], ["O", 0.7154, 0.0088, 0.161], ["O", 0.2576, 0.3796, 0.1603], ["Al", 0.1877, 0.6048, 0.8691], ["O", 0.1159, 0.0419, 0.6264], ["Al", 0.1671, 0.4746, 0.086], ["Al", 0.3185, 0.8243, 0.9092], ["La", 0.1267, 0.233, 0.5399], ["Al", 0.6914, 0.3199, 0.2754], ["O", 0.43, 0.3859, 0.9585], ["O", 0.6342, 0.4532, 0.8945], ["O", 0.2639, 0.9124, 0.8008], ["O", 0.7266, 0.9258, 0.9198], ["Al", 0.8276, 0.9864, 0.8241], ["O", 0.2849, 0.6895, 0.9629], ["O", 0.8927, 0.1172, 0.8682], ["La", 0.2304, 0.4862, 0.3552], ["La", 0.4476, 0.2917, 0.4963], ["O", 0.7613, 0.379, 0.5291]]}, "structure_after_r2scan": {"lattice_angstrom": [[11.745, -0.179, 0.048], [-0.179, 11.56, 0.06], [0.048, 0.06, 11.557]], "sites_fractional": [["La", 0.124, 0.2333, 0.2251], ["La", 0.2823, 0.3462, 0.8027], ["O", 0.2427, 0.4591, 0.5759], ["Al", 0.6347, 0.1303, 0.7113], ["Al", 0.7764, 0.497, 0.9329], ["O", 0.0633, 0.0721, 0.3487], ["La", 0.585, 0.8482, 0.7334], ["Al", 0.2103, 0.9918, 0.1209], ["O", 0.1732, 0.473, 0.9383], ["O", 0.5607, 0.388, 0.2924], ["La", 0.3415, 0.7539, 0.1829], ["O", 0.0079, 0.4129, 0.6048], ["La", 0.3912, 0.629, 0.6043], ["Al", 0.8973, 0.3632, 0.1294], ["O", 0.4613, 0.9294, 0.2455], ["O", 0.2832, 0.9888, 0.4135], ["O", 0.1676, 0.8883, 0.2271], ["La", 0.4391, 0.2878, 0.1528], ["O", 0.0892, 0.2514, 0.7622], ["O", 0.7468, 0.2128, 0.3721], ["Al", 0.1127, 0.5227, 0.6116], ["La", 0.4215, 0.0565, 0.9257], ["La", 0.9273, 0.7064, 0.7878], ["O", 0.3759, 0.6363, 0.3527], ["O", 0.2992, 0.1028, 0.1864], ["O", 0.5256, 0.5091, 0.5165], ["O", 0.9077, 0.746, 0.5899], ["O", 0.8775, 0.8138, 0.1663], ["La", 0.9138, 0.46, 0.4215], ["O", 0.073, 0.85, 0.4534], ["La", 0.9379, 0.9736, 0.5604], ["O", 0.8298, 0.5112, 0.789], ["Al", 0.8209, 0.7902, 0.3112], ["O", 0.9167, 0.2149, 0.1509], ["Al", 0.3775, 0.0382, 0.3045], ["La", 0.6467, 0.473, 0.6778], ["La", 0.6888, 0.7897, 0.0688], ["La", 0.9909, 0.6621, 0.1143], ["O", 0.8083, 0.6244, 0.0092], ["Al", 0.1472, 0.9481, 0.3662], ["O", 0.1056, 0.6126, 0.7303], ["O", 0.7334, 0.014, 0.7102], ["La", 0.7394, 0.1747, 0.0059], ["La", 0.9279, 0.0134, 0.1888], ["Al", 0.7628, 0.2335, 0.519], ["La", 0.6386, 0.0316, 0.2992], ["O", 0.6378, 0.211, 0.1757], ["O", 0.185, 0.604, 0.1728], ["O", 0.6279, 0.1891, 0.5728], ["O", 0.5379, 0.2071, 0.9768], ["O", 0.5577, 0.6442, 0.7349], ["O", 0.9531, 0.9166, 0.762], ["O", 0.4771, 0.1402, 0.3541], ["O", 0.315, 0.2033, 0.6164], ["O", 0.0607, 0.6875, 0.9358], ["O", 0.8024, 0.4122, 0.2385], ["O", 0.836, 0.3704, 0.9908], ["La", 0.9067, 0.3126, 0.7511], ["Al", 0.5462, 0.3304, 0.8814], ["O", 0.0252, 0.4427, 0.1335], ["O", 0.4862, 0.3583, 0.7419], ["La", 0.4652, 0.5896, 0.9229], ["O", 0.275, 0.164, 0.896], ["O", 0.4334, 0.8266, 0.6097], ["O", 0.0595, 0.3521, 0.3702], ["O", 0.6799, 0.2462, 0.8042], ["La", 0.5616, 0.5892, 0.3198], ["La", 0.3186, 0.9945, 0.6211], ["O", 0.5077, 0.0482, 0.7432], ["O", 0.9088, 0.6768, 0.3566], ["O", 0.887, 0.1797, 0.5823], ["O", 0.8274, 0.9304, 0.3701], ["O", 0.0832, 0.5979, 0.4798], ["O", 0.3, 0.9145, 0.0345], ["O", 0.4722, 0.8346, 0.9005], ["O", 0.5098, 0.6621, 0.1205], ["O", 0.6811, 0.75, 0.2834], ["O", 0.0906, 0.0548, 0.0672], ["Al", 0.9985, 0.7204, 0.4738], ["La", 0.0989, 0.0639, 0.8421], ["O", 0.29, 0.302, 0.3796], ["O", 0.3192, 0.5685, 0.785], ["O", 0.7271, 0.9934, 0.1199], ["O", 0.2546, 0.3793, 0.1597], ["Al", 0.1841, 0.6103, 0.8665], ["O", 0.1172, 0.0467, 0.6199], ["Al", 0.1692, 0.4763, 0.0871], ["Al", 0.3193, 0.8298, 0.909], ["La", 0.1314, 0.2388, 0.5448], ["Al", 0.6895, 0.3118, 0.2742], ["O", 0.4248, 0.3912, 0.9661], ["O", 0.6331, 0.4589, 0.9074], ["O", 0.2616, 0.921, 0.8059], ["O", 0.753, 0.8517, 0.8812], ["Al", 0.8288, 0.9723, 0.8204], ["O", 0.2847, 0.6932, 0.9596], ["O", 0.8839, 0.096, 0.8899], ["La", 0.2302, 0.4895, 0.3565], ["La", 0.4497, 0.2915, 0.4984], ["O", 0.7739, 0.3845, 0.5456]]}, "run_times": ["r²SCAN and HSE06 on the channel's crystal in our DFT code (4 atoms): 11 s on 16 vCPUs (Intel Xeon).", "melt, quench and vibrations of the glass with PET-MAD, 6 runs (100 atoms): 806 to 864 s each on 4 vCPUs (Intel Xeon).", "r²SCAN relaxation of the glass in our DFT code, 6 runs (100 atoms): 93 to 363 s each on 16 vCPUs (AMD EPYC, Intel Xeon).", "levels of the glass in our DFT code, once with HSE06 and twice with dielectric-dependent PBE0, 6 runs (100 atoms): 216 to 385 s each on 16 vCPUs (AMD EPYC).", "melt and quench of the insulator on the channel with PET-MAD, 10 runs (282 atoms): 1,189 to 6,987 s each on 16 vCPUs (AMD EPYC).", "r²SCAN relaxation of the stack in our DFT code, 10 runs (372 atoms): 440 to 746 s each on 16 vCPUs (AMD EPYC, Intel Xeon)."]}